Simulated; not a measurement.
{"title": "The residual resistivity of Al3V (D022) with V on sites of Al, 6.2 for each 100 of all its sites, which is 8% of its Al sites", "composition, at.%": {"Al": 68.8, "V": 31.2}, "the perfect crystal": "Al3V (D022), I4/mmm (139)", "series": ["The residual resistivity of Al3V (D022) with V on sites of Al", "The residual resistivity of Al3V (D022) with defects, about 6 for each 100 of all the crystal's sites", "The residual resistivity of aluminides with the other element on sites of Al, about 6 for each 100 of all the crystal's sites"], "method": "The Kubo–Greenwood formula, summed by our own script on the levels and velocities of plane-wave PAW DFT in VASP 6.6.1, in PBEsol, r²SCAN and LDA, all on structures that PBEsol relaxed at 400 eV on 2×2×2 k-points. Each method has one self-consistent run on each cell, on 8 other inequivalent k-points, at 400 eV, with a Gaussian smearing of 0.1 eV and the PBE PAW datasets Al and V_pv. The moments are collinear and began parallel, but were free to turn over, and no other magnetic order was tried. Each spin's resistivity is fitted alone, and the two are combined in parallel, as if no spin flipped. PBEsol comes first, since r²SCAN tends to overestimate metals' moments. Since weak moments are easily lost, each run's charge first settled without spin, and moments of 1.2 μB on each V then had 20 steps of plain mixing, before Pulay's. The atoms' relaxation lacked that care, and may have had smaller moments or none. The perfect crystal was run without spin. A periodic cell conducts perfectly by itself, so each one's conductivity, as a mean over directions, was summed with an added scattering rate η of 0.1 to 0.5 eV (a Lorentzian's half width), and fitted to 1/(ρ + aη) + cη. The result is the cells' mean ρ, and the extrapolation is our own. The atoms are at rest, so it leaves out phonons, as well as grain boundaries, surfaces, spin–orbit coupling and localisation beyond the cell.", "structures found by": "Three supercells of different shapes each had 144 Al and 48 V sites. In each, 12 random Al atoms were replaced by V. Each cell was shaken and relaxed on the learned potential PET-MAD, and PBEsol then relaxed its atoms and its cell. The disorder is frozen in, and wasn't annealed. We didn't calculate whether the crystal would hold so much, or would hold it in this form, so a real film may instead have other defects, clusters or a second phase.", "our tests": "We compared about 680 of our results with about 3 defects for each 100 sites, in PBEsol, with the dilute limit by another method and program, which they needn't match exactly. In hosts with ample carriers, about 530 defects with no spin gave a median of 0.99 times that limit, with four fifths between 0.78 and 1.22 times, and all between 0.3 and 2.5. Another 70 weak scatterers, whose limit is under 5 µΩ·cm, gave 0.8 to 2.3 times, and 34 that were run with spin 0.2 to 1.9. In semimetals and other hosts with few carriers, 46 gave 0.1 to 3.3 times. That leaves out the cases that we call unresolved and ten whose guests lay in another place, and no larger amount was compared. The functionals share these errors, so their spread is no bound on them.", "lab check": "This method narrowly passed its lab check on crystals. r²SCAN (or PBEsol, for three with moments) was off by a factor of 1.32 on average, where our limit for passing is 1.35, against the measured residual resistivities of 21 crystals with 2 to 26% of vacancies or solutes. It gave 0.6 to 1.3 times the measured value, but 3.5 times for one nitride whose perfect crystal is unstable. It put in the right order all ten pairs that differ only in amount, and whose measured values differ by over 20%. None had interstitials or exchanged atoms, and none was of NiAl, TiN, Ru, Mo, Rh or Ir.", "doubts": ["Its moments began parallel, and its electrons' spins never flip. Unaligned moments or spin–orbit coupling could raise the value. r²SCAN tends to overestimate metals' moments.", "Some of these results are doubtful; see the notes after them."], "results": {"PBEsol": {"the residual resistivity, in µΩ·cm": 348, "the same from each cell alone, µΩ·cm": [338, 373, 333], "the same from η of 0.2 to 0.6 eV, µΩ·cm": 342, "the same for each spin alone, along the starting moments and against them, as a mean over the cells with spin, µΩ·cm": [690, 700], "the same for the perfect crystal, which should give zero, µΩ·cm": 158.6, "states at the Fermi level, per eV and atom": 0.44, "the perfect crystal's states there": 0.21, "mean and largest size of an atom's moment, μB": [0.0, 0.15]}, "r²SCAN": {"the residual resistivity, in µΩ·cm": 406, "the same from each cell alone, µΩ·cm": [395, 438, 385], "the same from η of 0.2 to 0.6 eV, µΩ·cm": 402, "the same for each spin alone, along the starting moments and against them, as a mean over the cells with spin, µΩ·cm": [730, 910], "the same for the perfect crystal, which should give zero, µΩ·cm": 113.8, "states at the Fermi level, per eV and atom": 0.31, "the perfect crystal's states there": 0.18, "mean and largest size of an atom's moment, μB": [0.08, 1.46], "each cell's net moment and the sum of its atoms' moments' sizes, μB": [[5.1, 18.8], [4.2, 12.0], [6.0, 17.5]]}, "LDA": {"the residual resistivity, in µΩ·cm": 346, "the same from each cell alone, µΩ·cm": [336, 370, 333], "the same from η of 0.2 to 0.6 eV, µΩ·cm": 340, "the same for each spin alone, along the starting moments and against them, as a mean over the cells with spin, µΩ·cm": [690, 690], "the same for the perfect crystal, which should give zero, µΩ·cm": 146.9, "states at the Fermi level, per eV and atom": 0.45, "the perfect crystal's states there": 0.21, "mean and largest size of an atom's moment, μB": [0.0, 0.01], "each cell's net moment and the sum of its atoms' moments' sizes, μB": [[0.0, 0.0], [0.0, 0.0], [0.0, 0.0]]}}, "the methods' range, as % of their mean": 16, "the resistivity over the number of defects for each 100 of all the sites, µΩ·cm": {"PBEsol": 56, "r²SCAN": 65, "LDA": 55}, "the relaxed cells, in PBEsol": {"density, g/cm³": 3.99, "the perfect crystal's density, g/cm³": 3.8, "swelling over the perfect crystal with as many sites, % by volume (unsure by 0.5 points or more)": -0.6, "the largest principal strain of any cell against the perfect crystal, at equal volumes, % (unsure by up to 2 points)": 0.7, "rms move of the atoms from their sites, Å": 0.05, "shortest and typical distance from an atom of the first element to the nearest of the second, Å": {"V–V": [2.31, 2.69], "V–Al": [2.57, 2.63], "Al–Al": [2.61, 2.65]}}, "the first cell": {"vectors, Å": [[7.479, -7.509, 8.165], [-11.209, -3.749, 8.161], [-3.738, -11.276, -8.177]], "atoms, Å": [["Al", -11.21, -15.02, 4.03], ["Al", -9.38, -15.05, 2.03], ["Al", -11.2, -13.12, 2.02], ["Al", 1.88, -13.16, -0.08], ["Al", -9.33, -15.05, 6.1], ["Al", -7.49, -15.04, 4.06], ["Al", -5.63, -15.04, 2.04], ["Al", -5.62, -13.16, 0.03], ["Al", -3.73, -13.16, -2.1], ["Al", -5.57, -11.28, -2.1], ["Al", -3.73, -7.5, -4.08], ["Al", -5.6, -18.75, 10.18], ["Al", 3.74, -13.14, 2.03], ["Al", -5.64, -16.89, 8.08], ["Al", -3.71, -16.9, 6.13], ["Al", -5.65, -15.04, 6.1], ["Al", -3.74, -15.03, 4.09], ["Al", -1.87, -15.03, 2.04], ["Al", -3.73, -13.16, 2.02], ["Al", -1.87, -13.15, -0.02], ["Al", -0.02, -13.16, -2.04], ["Al", -1.87, -11.27, -2.1], ["Al", -1.85, -16.89, 8.14], ["Al", -7.48, -9.41, -2.04], ["Al", -1.85, -14.99, 6.14], ["Al", 0.0, -15.02, 4.11], ["Al", 1.87, -15.02, 2.03], ["Al", 0.0, -13.16, 2.07], ["Al", -11.2, -11.25, 4.07], ["Al", -9.3, -11.26, 2.04], ["Al", -11.19, -9.37, 2.04], ["Al", 1.85, -9.43, -0.02], ["Al", -7.48, -13.14, 6.11], ["Al", -9.33, -11.27, 6.13], ["Al", -7.47, -11.26, 4.03], ["Al", -5.64, -11.29, 2.01], ["Al", -7.47, -9.33, 2.05], ["Al", -5.59, -9.4, -0.02], ["Al", -3.72, -9.39, -2.1], ["Al", -5.6, -7.52, -2.01], ["Al", 3.73, -11.28, 4.07], ["Al", -5.59, -15.03, 10.2], ["Al", -7.49, -13.16, 10.17], ["Al", -5.61, -13.17, 8.19], ["Al", -3.76, -13.15, 6.1], ["Al", -5.63, -11.26, 6.12], ["Al", -3.75, -11.27, 4.07], ["Al", -1.87, -11.28, 2.07], ["Al", -3.74, -9.39, 2.03], ["Al", -1.86, -9.41, -0.01], ["Al", 0.01, -9.41, -2.06], ["Al", -1.85, -7.51, -2.04], ["Al", -11.17, -7.48, 4.09], ["Al", -1.86, -14.99, 10.2], ["Al", -1.86, -13.13, 8.2], ["Al", 0.02, -13.12, 6.13], ["Al", -1.86, -11.27, 6.09], ["Al", 1.85, -11.3, 2.07], ["Al", -0.01, -9.41, 2.08], ["Al", -3.73, -5.64, -2.01], ["Al", 1.87, -11.27, 6.12], ["Al", -9.34, -9.39, 8.15], ["Al", -7.48, -9.39, 6.11], ["Al", -7.49, -7.49, 4.13], ["Al", -5.59, -7.5, 2.0], ["Al", 0.03, -13.13, 10.16], ["Al", 3.74, -7.52, 4.04], ["Al", -5.6, -11.29, 10.18], ["Al", -7.47, -9.42, 10.18], ["Al", -5.61, -9.4, 8.21], ["Al", -3.75, -9.39, 6.12], ["Al", -5.6, -7.5, 6.11], ["Al", -3.73, -7.49, 4.06], ["Al", -1.85, -7.49, 2.03], ["Al", -3.73, -5.63, 1.99], ["Al", -1.85, -5.64, 0.0], ["Al", -11.19, -9.38, 6.12], ["Al", 5.63, -11.26, 6.1], ["Al", 5.62, -9.36, 8.17], ["Al", -11.17, -5.62, 6.13], ["Al", 5.62, -7.51, 6.11], ["Al", -3.74, -11.28, 12.18], ["Al", -1.89, -11.26, 10.2], ["Al", -3.8, -9.3, 10.26], ["Al", -1.89, -9.38, 8.19], ["Al", -0.01, -9.38, 6.08], ["Al", -1.88, -7.5, 6.13], ["Al", 0.0, -7.5, 4.06], ["Al", 1.86, -7.54, 2.0], ["Al", 0.08, -5.58, 2.03], ["Al", -7.46, -3.74, 4.08], ["Al", 1.88, -11.26, 10.15], ["Al", 0.0, -9.38, 10.21], ["Al", 1.87, -9.37, 8.15], ["Al", 3.74, -9.38, 6.11], ["Al", 1.87, -7.5, 6.11], ["Al", -9.28, -5.64, 8.21], ["Al", -7.5, -5.64, 6.12], ["Al", -1.87, -11.24, 14.3], ["Al", -7.45, -7.51, 12.18], ["Al", -5.68, -5.66, 8.27], ["Al", -3.75, -5.62, 6.15], ["Al", -5.62, -3.77, 6.17], ["Al", -3.74, -3.75, 4.09], ["Al", -1.87, -3.75, 2.03], ["Al", 3.75, -9.36, 10.21], ["Al", 1.87, -16.9, -0.02], ["Al", -7.48, -20.65, 6.05], ["Al", -9.35, -18.78, 6.08], ["Al", -1.87, -7.51, 10.27], ["Al", -7.53, -16.97, 2.07], ["Al", -5.61, -16.91, 0.02], ["Al", -0.01, -5.62, 6.11], ["Al", -5.6, -15.01, -2.06], ["Al", 0.04, -3.75, 4.0], ["Al", 0.06, -1.9, 2.06], ["Al", -5.61, -20.64, 8.14], ["Al", -11.2, -13.14, -2.04], ["Al", -5.63, -18.78, 6.06], ["Al", -3.71, -18.79, 4.14], ["Al", -1.87, -18.78, 2.03], ["Al", -3.74, -16.91, 2.05], ["Al", -1.87, -16.91, -0.01], ["Al", 3.75, -5.62, 6.11], ["Al", -1.86, -15.04, -2.05], ["Al", -7.48, -11.27, -4.03], ["Al", -5.59, -11.28, -6.09], ["Al", 0.02, -16.92, 2.05], ["Al", -9.31, -13.13, 0.01], ["Al", -7.48, -13.15, -2.05], ["Al", -13.04, -15.04, 2.04], ["Al", -3.72, -9.4, -6.11], ["V", -11.23, -15.0, 0.01], ["V", -7.49, -16.96, 5.99], ["V", -9.37, -16.87, 4.13], ["V", -7.5, -13.2, 2.06], ["V", -7.47, -15.02, 0.06], ["V", -5.6, -13.16, -4.1], ["V", -7.48, -18.76, 8.11], ["V", -5.6, -16.92, 4.12], ["V", -3.73, -15.04, -0.02], ["V", -1.84, -13.17, -4.14], ["V", -1.87, -16.95, 4.15], ["V", -0.01, -15.03, 0.01], ["V", -3.69, -18.76, 8.09], ["V", -9.3, -13.11, 4.01], ["V", -7.48, -11.27, -0.02], ["V", -5.59, -9.38, -4.1], ["V", -7.49, -15.05, 8.12], ["V", -5.65, -13.14, 4.0], ["V", -3.73, -11.28, -0.02], ["V", -1.85, -9.36, -4.1], ["V", -3.74, -13.16, 10.2], ["V", -3.72, -14.97, 8.22], ["V", -1.88, -13.15, 4.09], ["V", -0.01, -11.28, 4.08], ["V", -0.02, -11.27, 0.01], ["V", -5.58, -5.64, -0.02], ["V", 1.88, -13.15, 4.09], ["V", -9.35, -7.52, 6.18], ["V", -9.34, -9.35, 4.14], ["V", 0.03, -15.0, 8.15], ["V", -7.48, -11.32, 8.13], ["V", -5.59, -9.37, 4.06], ["V", -3.72, -7.53, -0.02], ["V", 5.61, -13.15, 4.07], ["V", -5.58, -13.15, 12.16], ["V", -3.75, -11.33, 8.2], ["V", -1.88, -9.38, 4.09], ["V", 0.0, -7.55, 0.0], ["V", 0.01, -11.24, 8.14], ["V", 1.88, -9.39, 4.08], ["V", -1.87, -13.12, 12.21], ["V", -5.75, -7.48, 10.21], ["V", -11.21, -16.98, 2.09], ["V", -7.49, -7.6, 8.11], ["V", -5.59, -5.61, 4.06], ["V", 3.76, -11.24, 8.15], ["V", -5.61, -9.4, 12.23], ["V", -7.51, -18.74, 4.09], ["V", -3.77, -7.5, 8.2], ["V", -1.87, -5.62, 4.08], ["V", 2.07, -3.69, 2.0], ["V", 0.04, -3.73, -0.03], ["V", -1.88, -9.38, 12.24], ["V", -0.01, -7.51, 8.17], ["V", 1.88, -5.62, 4.05], ["V", 3.75, -7.51, 8.17], ["V", -9.35, -11.28, -2.01], ["V", -9.34, -13.11, -4.04], ["V", -3.71, -11.27, -4.12], ["V", -7.48, -22.5, 8.14]]}, "notes_on_the_results": {"doubts": ["Above about 300 µΩ·cm, localisation and the functionals' too small gaps matter, so the true value may be far higher.", "The perfect crystal should give zero, but gives 160 µΩ·cm in PBEsol, 110 µΩ·cm in r²SCAN and 150 µΩ·cm in LDA, as the fit can take low transitions between a crystal's own bands for scattering. But these cells' spectrum in PBEsol is flat on average up to 0.3 eV, and each method's value is within 10% of what its lowest 0.05 eV gives with no fit, so the fit probably doesn't err so here.", "The perfect crystal has few or slow carriers, which so few k-points sample poorly, so with few or weak defects the value may be off severalfold."]}, "run_times": ["relaxations with the learned potential PET-MAD, and not DFT, 4 runs (192 atoms): 17 to 35 s each on 4 vCPUs (AMD EPYC, Intel Xeon).", "PBEsol test for moments, in VASP, 4 runs (192 atoms): 645 to 1,843 s each on 32 vCPUs (AMD EPYC, Intel Xeon).", "PBEsol relaxation, in VASP, 4 runs (192 atoms): 453 to 4,759 s each on 32 vCPUs (AMD EPYC).", "r²SCAN single point with optical matrix elements, in VASP, 6 runs (192 atoms): 1,862 to 13,839 s each on 32 vCPUs (AMD EPYC, Intel Xeon).", "PBEsol single point with optical matrix elements, in VASP, 6 runs (192 atoms): 1,176 to 5,241 s each on 32 vCPUs (AMD EPYC, Intel Xeon).", "LDA single point with optical matrix elements, in VASP, 6 runs (192 atoms): 1,288 to 5,440 s each on 32 vCPUs (AMD EPYC, Intel Xeon)."]}